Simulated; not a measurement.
{"property": "XPS core-level shifts at a defect", "host": "germanium", "formula": "Ge", "space_group": "Fd-3m", "defect": "S on a site of Ge next to an interstitial O", "symbol": "S_Ge–O_i(+2)", "charge": 2, "series": ["Core-level shifts of O in germanium", "Core-level shifts of S in germanium", "Core-level shifts of the host's atoms around a guest on a site of Ge next to an interstitial O in germanium"], "method": "Every value is calculated by DFT, and not measured, in the plane-wave PAW program VASP 6.6.1. The cell has 216 sites, on the measured lattice (at 298 K, doi:10.1107/S0021889875010965), with one mean-value k-point, a cutoff of 410 eV, a finer grid for the density than usual and the PAW files Ge_GW, O and S_GW. The Ge that gets a hole has Ge_d_GW instead, whose d shell is in the valence, both with the hole and without, but not in the relaxation or the table of atoms. The start is the lowest state of this charge in an earlier search of many sites, shapes and spins, in r²SCAN and HSE06. Its relaxation is in the meta-GGA r²SCAN, as a closed shell. That state's bonds, charges and core levels are used to choose at most three atoms, within 5.5 Å of the defect. On that structure, r²SCAN, the screened hybrid HSE06 and the GGA PBEsol give each one's binding energy as the difference of two total energies (ΔSCF), without and with a whole core hole. Its electron leaves the cell, the valence electrons relax, and the atoms and the other core electrons are held. The hole has no spin, and there is no spin–orbit coupling. Such an energy holds a constant of the PAW file, so only its shift is given, from a reference in the same supercell. Our own code aligns each cell with the perfect one by its far atoms' core levels, and takes out the potential of a charged defect's images, as Kumagai and Oba's point charges (Phys. Rev. B 89, 195205) in the crystal's calculated static permittivity. Bader charges are from critic2, with the smooth valence density summed in the whole density's basins, so they can differ from all-electron ones. The warm-ups start from neutral atoms' density, which in a charged cell draws a harmless warning from VASP's mixer (BRMIX).", "definitions": "A positive shift is to a higher binding energy. It's that between two peaks of one sample, with one Fermi level, in the limit of few defects. A defect that moves the Fermi level also moves all the peaks together, which isn't counted. A charged defect's own potential is counted, with no screening by free carriers or by a nearby defect of the other sign. The initial-state part is from the Kohn–Sham core level in the ground state, and the screening part is the rest, which is negative where the electrons screen the hole better than at the reference. The final state is the one that an SCF with a closed shell reached, and there are no satellites, widths or intensities. Few atoms lie beside a dilute defect, so a shift doesn't show that its peak could be seen. A small v is a vacancy.", "lab_check": "This method missed its lab check, whose mark was a mean miss of 25%. On 36 shifts of a host's atom with one or two known bonds changed, r²SCAN's mean miss was 0.63 eV, or 56% of the measured shifts' mean size (59% in HSE06 and 52% in PBEsol). Of the 34 that were measured at 0.3 eV or more, it gave 33 the right sign and 1 almost no shift, but it gave the smaller shift of Si–H in silicon the wrong sign. All are lines of O, C, Si, Ge or As, so no metal's line was checked, and none was measured at a lone defect in a bulk crystal. They are of the same bond at a surface, at an interface or in a film, where its strain, screening and charge differ. Our shift was too large in 13 of the 14 where our defect was charged (mostly O–H), and too small in 15 of the 22 where it was neutral. On 6 shifts between two forms of a guest, mostly in heavily doped or implanted samples, r²SCAN's mean miss was 2.55 eV (89%), with every sign right. Most of that miss is from two shifts in SiO₂ between forms of opposite charge, which it made about 2.5 times too large.", "known_error": "In our tests in r²SCAN, a cell about twice as large moved 35 shifts at 16 charged defects by a mean 0.02 eV (1.5% of their mean size) and at most 0.08, and 12 shifts at 6 neutral ones by a mean 0.04 eV (6%) and at most 0.15, at a deep defect in silicon. A cutoff of 600 eV with harder PAW files for the light elements moved 20 shifts by a mean 0.01 eV (0.7%). Like atoms' core levels in the perfect cells differ by up to 0.04 eV, and mostly by under 0.01, so a shift of under 0.1 eV means little. Searching 61 defects again, with three times the random moves, found a lower state at 7 of their 183 stable charges (4%).", "notes": ["With one k-point, atoms that should be alike beside a deep defect in silicon can differ in their places and shifts, and the most shifted of them is the one given. This host's narrow gap probably gives it the same error.", "In our tests on a few gas molecules, the frozen core of this PAW file for S made S 2p shifts about 6% larger than all-electron ΔSCF's in PySCF."], "lines": [{"line": "O 1s", "atom": "O1", "which": "the defect's own O", "neighbours_in_r²SCAN": "2 Ge at 1.76 to 1.81 Å", "Bader_charge_in_r²SCAN_e": -1.21, "against": "the line of O_i(0) in the same crystal", "note": "With the hole the lowest empty level lies only 0.16 eV in PBEsol above the highest filled one, at this k-point. So some charge may have fallen towards that hole, or another final state may lie close by, and this shift is less sure.", "shift_eV": {"r²SCAN": 0.72, "HSE06": 0.74, "PBEsol": 0.64}, "agreement_between_methods": "The three methods agree on the sign. They span 0.10 eV, or 14% of their mean size.", "parts_in_r²SCAN_eV": {"initial_state": 0.72, "screening": 0.0}, "alignment_and_images_included_in_r²SCAN_eV": 0.29, "reference_sites_in_r²SCAN": [{"neighbours": "2 Ge at 1.79 Å", "Bader_charge_e": -1.22}]}, {"line": "S 2p", "atom": "S2", "which": "the defect's own S", "neighbours_in_r²SCAN": "4 Ge at 2.40 to 2.57 Å and 1 O at 2.81 Å", "Bader_charge_in_r²SCAN_e": -0.75, "against": "the line of S_Ge(0) in the same crystal", "note": "With the hole the lowest empty level lies only 0.11 eV in r²SCAN above the highest filled one, at this k-point, and the far atoms feel only part of the charge that they do of a hole in the perfect crystal (60% in r²SCAN). So some charge may have fallen towards that hole, or another final state may lie close by, and this shift is less sure.", "shift_eV": {"r²SCAN": 1.05, "HSE06": 1.1}, "no_value": {"PBEsol": "With the core hole, the far atoms feel about half of the usual charge or less, by a rough test of ours. So unless a filled defect level is only polarised, the valence band may have given the defect much of an electron, leaving a hole spread over the cell, whose energy this cell can't give."}, "agreement_between_methods": "The two methods agree on the sign. They span 0.05 eV, or 5% of their mean size.", "parts_in_r²SCAN_eV": {"initial_state": 1.17, "screening": -0.12}, "alignment_and_images_included_in_r²SCAN_eV": 0.3, "reference_sites_in_r²SCAN": [{"neighbours": "3 Ge at 2.38 Å", "Bader_charge_e": -0.79}]}, {"line": "Ge 2p", "atom": "Ge3", "which": "the Ge whose bonds the defect changes most, or one of several such, which is on or near a site of its own, 1.8 Å from the nearest part of the defect", "neighbours_in_r²SCAN": "1 O at 1.76 Å, 2 Ge at 2.44 Å and 1 S at 2.45 Å", "Bader_charge_in_r²SCAN_e": 0.82, "against": "the line of Ge in the perfect crystal", "note": "With the hole the lowest empty level lies only 0.05 eV in r²SCAN above the highest filled one, at this k-point, and the far atoms feel only part of the charge that they do of a hole in the perfect crystal (69% in r²SCAN). So some charge may have fallen towards that hole, or another final state may lie close by, and this shift is less sure.", "shift_eV": {"r²SCAN": 1.35, "HSE06": 1.45}, "no_value": {"PBEsol": "With the core hole, the far atoms feel about half of the usual charge or less, by a rough test of ours. So unless a filled defect level is only polarised, the valence band may have given the defect much of an electron, leaving a hole spread over the cell, whose energy this cell can't give."}, "agreement_between_methods": "The two methods agree on the sign. They span 0.10 eV, or 7% of their mean size.", "parts_in_r²SCAN_eV": {"initial_state": 1.06, "screening": 0.29}, "alignment_and_images_included_in_r²SCAN_eV": 0.31, "reference_sites_in_r²SCAN": [{"neighbours": "4 Ge at 2.45 Å", "Bader_charge_e": 0.0}]}], "structure_in_r²SCAN": {"shape": "One O lies between the sites, with 2 Ge at 1.76 to 1.81 Å. One S lies on a 4-fold site of Ge, with 4 Ge at 2.40 to 2.57 Å and 1 O at 2.81 Å. Those two atoms are 2.81 Å apart. Of the host's other atoms, these have drawn apart: Ge–Ge from 2.45 to 3.31 Å.", "largest_force_eV_per_Å": 0.04, "triplet_above_the_closed_shell_at_this_structure_and_k_point_eV": 0.48, "nearest_and_most_shifted_atoms": {"columns": "atom, x, y and z (Å from the defect's middle), Bader charge (e), and initial-state shift (eV; Ge 2p, O 1s and S 2p) from its own site in the perfect crystal, or for one of the defect's own atoms from its reference. The initial-state shifts of Ge are rough here, with the d shell frozen, which has moved them by up to 0.6 eV, or more than their size", "rows": ["O1 -0.998 -0.988 0.030 -1.21 +0.72", "S2 0.998 0.988 -0.029 -0.75 +1.17", "Ge3 -0.339 -0.348 1.533 +0.82 +1.01", "Ge4 -2.229 -2.239 -0.414 +0.55 +0.26", "Ge5 2.375 2.365 1.371 +0.24 +1.04", "Ge6 2.281 -0.628 -1.562 +0.22 +1.26", "Ge7 -0.620 2.272 -1.562 +0.22 +1.26", "Ge8 -3.563 -0.641 -1.641 +0.01 +0.17", "Ge9 -0.627 -3.572 -1.637 +0.01 +0.17", "Ge10 -2.006 0.941 2.771 -0.01 +0.42", "Ge11 0.949 -2.018 2.768 -0.01 +0.43", "Ge12 -2.009 0.747 -2.927 +0.02 +0.50", "Ge13 0.757 -2.018 -2.927 +0.02 +0.50", "Ge14 -3.441 -3.453 1.316 -0.02 +0.24", "Ge15 3.717 3.707 -0.161 +0.00 +0.38", "Ge16 3.699 0.805 2.734 +0.00 +0.43", "Ge17 3.661 0.860 -2.954 +0.00 +0.46", "Ge18 0.869 3.652 -2.954 +0.00 +0.46"]}, "references": {"O_i(0)": "One O lies between the sites, with 2 Ge at 1.79 Å. Of the host's other atoms, these have drawn apart: Ge–Ge from 2.45 to 3.36 Å.", "S_Ge(0)": "One S lies between the sites, with 3 Ge at 2.38 Å. A 4-fold site of Ge is empty, 1.08 Å from the S."}, "primitive_cell_Å": ["0.0000 2.8289 -2.8289", "-2.8285 -2.8288 0.0000", "0.0000 2.8289 2.8289"], "supercell_matrix": [[3, 6, 3], [3, 0, 3], [3, 0, -3]], "nearest_image_Å": 17}, "run_times": ["r²SCAN relaxation in VASP, with core levels and a triplet's single point, 2 runs (216 to 217 atoms): 1,543 to 2,420 s each on 16 vCPUs (AMD EPYC).", "r²SCAN relaxation of the perfect cell in VASP, with core levels (216 atoms): 403 s on 16 vCPUs (AMD EPYC).", "r²SCAN relaxation in VASP, with no result: 1,777 s on 16 vCPUs (Intel Xeon).", "r²SCAN relaxation in VASP, with core levels and a triplet's single point (217 atoms): 1,812 s on 32 vCPUs (AMD EPYC).", "r²SCAN single point in VASP, and its Bader charges in critic2, 4 runs (216 to 217 atoms): 734 to 1,158 s each on 16 vCPUs (AMD EPYC, Intel Xeon).", "r²SCAN single points without a core hole and with each, in VASP, from a semilocal warm-up, 5 runs (216 to 217 atoms): 807 to 1,693 s each on 16 vCPUs (AMD EPYC, Intel Xeon).", "HSE06 single point without a core hole, in VASP, from a semilocal warm-up, 6 runs (216 to 217 atoms): 1,335 to 2,454 s each on 16 vCPUs (AMD EPYC, Intel Xeon).", "HSE06 single point with a core hole, in VASP, from a semilocal warm-up, 6 runs (216 to 217 atoms): 1,590 to 3,503 s each on 16 vCPUs (AMD EPYC, Intel Xeon).", "PBEsol single points without a core hole and with each, in VASP, from a semilocal warm-up, 5 runs (216 to 217 atoms): 379 to 1,097 s each on 16 vCPUs (AMD EPYC).", "PBEsol single point without a core hole, in VASP, from a semilocal warm-up (216 atoms): 180 s on 16 vCPUs (AMD EPYC)."]}